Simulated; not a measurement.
{"formula": "Y2PtAu3Ga4", "space_group": "P-4m2", "property": "optical response and colour of a metal", "method": {"name": "r²SCAN", "program": "dft", "known_error": "In our tests on 21 metals, its reflectance near 633 nm missed the measured one by 4 percentage points in the median, but by 19 to 28 in copper, TiN and AuAl₂, and in an earlier test by 38 in VN."}, "notes": ["The spectrum is that of independent particles, without local fields or spin–orbit coupling. The free electrons' damping isn't calculated, but taken as 0.1 eV. The transitions between bands are smeared by 0.1 eV, and their lifetimes, which would smooth peaks and dips, are left out.", "A reflectance is a flat surface's at normal incidence, and the colour is that of its mirror reflection in daylight. They and ε are means over polarisations. The film is free-standing and has that mean ε, and the sunlight is AM1.5G. The sphere is far smaller than the wavelength, and a value for a range is a mean over photon energy.", "r²SCAN puts the filled d bands of Au too high, so any transitions from them begin too low, in a true metal by some tenths of an eV.", "The lowest plasmon is taken as the first energy at which ε₁ rises through zero with an ε₂ under 2, or under 5 if that zero is sharp. The strongest peak of energy loss can lie far higher. Over 8 eV ε₁ often grazes zero, so the plasmon can be many eV wide, and another zero could have counted. Its energy hasn't been tested against measurement."], "structure": {"cell": {"a": 4.253, "c": 10.646}, "sites": [["Y", "2g", 0, 0.5, 0.2445], ["Pt", "1a", 0, 0, 0], ["Au", "1b", 0.5, 0.5, 0], ["Au", "2g", 0, 0.5, 0.6386], ["Ga", "1c", 0.5, 0.5, 0.5], ["Ga", "1d", 0, 0, 0.5], ["Ga", "2g", 0, 0.5, 0.8704]], "relaxed_in": "r²SCAN", "starting_structure": "a calculated one from the Alexandria database"}, "values": {"unscreened_plasma_energy_of_free_electrons_eV": 5.25, "least_unscreened_plasma_energy_over_polarisations_eV": 4.37, "polarisation_of_plasmon_and_onset": "across c", "lowest_plasmon_eV": 13.47, "interband_onset_eV": null, "reflectance_percent": {"450 nm": 44, "550 nm": 56, "633 nm": 62, "650 nm": 62}, "permittivity_at_633_nm": {"ε1": -7.1, "ε2": 16}, "interband_ε2": {"0.5 eV": 67, "0.75 eV": 42, "1 eV": 27, "1.25 eV": 20, "1.5 eV": 17, "2 eV": 15, "3 eV": 10, "5 eV": 6.7}, "plasmonic_quality_−ε1/ε2_at_633_nm": 0.46, "colour_CIELAB": {"L*": 80, "a*": 2, "b*": 12, "C*": 12}, "sunlight_absorbed_by_an_opaque_piece_percent": 36, "daylight_through_a_10_nm_film_percent": 33, "width_of_hyperbolic_range_eV": 0.0, "absorption_of_a_small_sphere_in_water_um2_per_um3": {"400 to 700 nm": 22, "700 to 1350 nm": 5.6}, "mean_interband_ε2_from_800_to_2500_nm": 31}, "ground_state": {"method": "r²SCAN", "program": "dft", "energy_above_hull_meV_per_atom": 33, "magnetic_order": "none"}, "notes_on_the_results": {"notes": ["The free electrons' plasma energy is 5.25 eV (5.6 across c and 4.4 along c). The plasmon is given for light polarised across c, where the crystal conducts best. That polarisation's ε₁ first rises through zero at 2.96 eV, but with an ε₂ of 9.4 that is too damped to count as a plasmon. The lowest zero that is sharp, or has little loss, is the plasmon at 13.47 eV.", "For light polarised across c, the ε₂ of the transitions between bands is already over 1 at 0.3 eV, the lowest energy that is looked at, so no onset is given. A clear window, in which it stays under 1 just above the plasmon, is looked for only where the plasmon lies under 5 eV.", "At 633 nm, depending on the polarisation, it reflects 60% across c and 65% along c, a contrast of 5 points.", "The absorption of a small sphere of it in water has no strong, clear peak between 0.5 and 5 eV, but rises to 77 μm² per μm³ by 5 eV. The sphere's plasmon needs ε₁ near −3.5 and a small ε₂.", "From 3.09 eV to 3.72 eV, ε₁ is negative for one polarisation and positive for another, and that is the widest of several such stretches. But to count as hyperbolic it has to be larger in size than ε₂ in both, and no such range is 0.05 eV wide. Within that stretch it comes nearest at 3.20 eV, where ε is −1.2 + 11i across c and 1.1 + 11i along c."]}, "run_times": {"this_property": ["r²SCAN single point with independent-particle optics (10 atoms, 294 k-points, 147-point k-mesh for the optics, 149 bands, k·p interpolation between the k-points): 71 s on 4 vCPUs (AMD EPYC)."]}}